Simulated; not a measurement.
{"formula": "YAsO4", "space_group": "I4_1/amd", "property": "point defect", "of": {"defect": "Cl on O's site"}, "method": {"name": "HSE06 supercell at one k-point, with the atoms held where r²SCAN left them after a search in PBEsol, and corrected for its size", "program": "VASP 6.6.1, with our DFT code for the band gap and the permittivities, and pydefect 0.10.1 for the correction"}, "notes": ["Charges from +1 to −1 were calculated, in a supercell of 48 atoms whose images lie 9.5 Å apart. There, at one mean-value k-point, away from Γ, VASP relaxed twelve defect structures with PBEsol, and then, with r²SCAN, the best at each charge that the defect held. A relaxation stops, often at its first step in the second functional, once it is predicted to gain under 4 meV more in the first or 8 meV in the second, and that gain is counted. One that runs out of steps may have up to 50 meV left. The size correction (after Kumagai and Oba) uses a static permittivity of 8.9 to 10.2 by axis.", "Only the nearest neighbours are listed, so longer bonds may be left out.", "The remaining notes are on the crystal's structure and ground state.", "The gap in r²SCAN is typically 20 to 30% too narrow, by our tests."], "caution": "Some of these results are doubtful; see the notes after them.", "structure": {"origin_choice": 2, "cell": {"a": 7.067, "c": 6.297}, "sites": [["Y", "4a", 0, 0.75, 0.125], ["As", "4b", 0, 0.25, 0.375], ["O", "16h", 0, 0.0686, 0.2008]], "relaxed_in": "r²SCAN", "starting_structure": "a calculated one from the Materials Project"}, "values": {"host_band_gap_eV": 6.11, "stable_charges": [1, -1], "transition_levels": [{"charges": "+1/-1", "above_valence_band_eV": 3.65, "below_conduction_band_eV": 2.46}]}, "ground_state": {"method": "r²SCAN", "program": "our DFT code", "energy_above_hull_meV_per_atom": 0, "magnetic_order": "none"}, "notes_on_the_results": {"notes": ["VASP then ran HSE06 on three of the defect's structures and on the perfect cell, with the atoms held. Those are the states that were stable in r²SCAN or might become so, and the hybrid hasn't tested any other charge. The valence-band top is the perfect cell's highest level, moved by r²SCAN's step from its k-point to the true top, and the gap of 6.1 eV is HSE06's by our DFT code.", "As the Fermi level rises through the gap, the defect's charge goes from +1 to −1. (+1/−1) lies 3.65 eV above the valence-band top and 2.46 eV below the conduction-band bottom. It takes more than one electron at once (negative U), and there the charge 0 lies 0.14 eV higher.", "Counting from the valence-band top, the study from r²SCAN's energies, in the same gap, has (+1/−1) at 3.59 eV.", "At a charge of +1, it has 1 As at 2.14 Å and 2 Y at 2.62 to 2.77 Å, where O had 1 As at 1.69 Å and 2 Y at 2.30 to 2.42 Å, and lies 0.6 Å off the site. At a charge of −1, it has 2 Y at 2.48 to 2.63 Å, 6 O at 2.71 to 3.00 Å and 1 As at 2.83 Å, where O had 1 As at 1.69 Å, 2 Y at 2.30 to 2.42 Å and 6 O at 2.56 to 3.03 Å, and lies 0.3 Å off the site, and one As atom has moved 1.2 Å away from the defect's site.", "HSE06 often makes so wide a gap too narrow, by a few tenths of an eV or, in the widest, by over 2 eV, so levels may lie further from one edge or both than is given, and one just inside the true gap may be missed."], "on_the_method": {"known_error": "Twenty donors' levels were 0.13 eV from measured ones on average, but the eight deeper than 0.1 eV were 0.3 off and the worst 1.2."}}, "run_times": {"this_property": ["Our DFT code, r²SCAN single point (12 atoms, 4×4×4 k-mesh): 3 s on 4 vCPUs (Intel Xeon 6975P-C).", "Our DFT code, HSE06 single point with band energies (12 atoms, 32 k-points, bands at 2 k-points): 23 s on 16 vCPUs (AMD EPYC).", "Our DFT code, r²SCAN single point with band energies (12 atoms, 5×5×5 k-mesh, bands at 4 k-points): 7 s on 4 vCPUs (AMD EPYC).", "Our DFT code, r²SCAN DFPT Γ-point phonons, permittivity and Born charges with their ground state (12 atoms, 4×4×4 k-mesh, further k-points of its own for the field's response): 17 s on 16 vCPUs (AMD EPYC).", "pydefect, finite-size charge corrections, 12 runs: 2 to 3 s each on 4 vCPUs, summing to 30 s.", "Its runs, timed or not, include those on the perfect crystal, and the semilocal search for the defect's structures."]}}